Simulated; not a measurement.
{"formula": "Be2B", "space_group": "Fm-3m", "property": "the elastic constants, and the bulk, shear and Young's moduli", "method": {"name": "small strains, starting from the crystal as relaxed in BLYP", "program": "our DFT code", "run_in": "BLYP", "as_run": ["Our DFT code strained the relaxed crystal, in BLYP."], "in_general": "The cell is strained slightly along each independent direction, its atoms are relaxed, and the elastic constants are read from the stresses, in the ground state's own method and magnetic order. The moduli are Hill's means for a dense polycrystal at 0 K. They say how a perfect crystal gives at first, and nothing of when it yields or breaks. Our DFT code, VASP or ABINIT gives the forces and stresses, and our own scripts fit the constants to them. Outside our DFT code they also relax the atoms, and they correct VASP's stress for its cutoff."}, "notes": ["Our DFT code strained the relaxed crystal, in BLYP."], "values": {"bulk_modulus_in_GPa": 142, "shear_modulus_in_GPa": 114, "Young's_modulus_in_GPa": 270}, "structure": {"cell": {"a": 4.586}, "sites": [["Be", "8c", 0.25, 0.25, 0.25], ["B", "4a", 0, 0, 0]], "relaxed_in": "BLYP", "starting_structure": "a measured one from the Crystallography Open Database"}, "notes_on_the_results": {"notes": ["Elastic constants in GPa (atoms relaxed under strains of about 2%): C₁₁ = 257, C₁₂ = 84.4, C₄₄ = 138.", "A polycrystal, by Hill's mean: bulk modulus 142 GPa, shear modulus 114 GPa, Young's modulus 270 GPa, Poisson's ratio 0.18."]}, "run_times": {"this_calculation": ["Our DFT code, BLYP relaxation in a fixed cell for the elastic constants, 2 runs (3 atoms, 23×23×23 k-mesh, 3 steps): 6 to 8 s each on 16 vCPUs (Intel Xeon)."]}}